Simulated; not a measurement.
{"formula": "Ac2O3", "space_group": "P-3m1", "property": "lattice thermal conductivity", "of": {"temperature_K": 600}, "method": {"name": "the phonons' Boltzmann equation with three-phonon, four-phonon and isotope scattering, and wave-like tunnelling between branches, on forces from r²SCAN", "program": "The DFT code, phono3py 4.13 and FourPhonon 1.3, with our own scripts for the force constants", "known_error": "In our tests near 300 K, some in PBEsol, crystals that were too anharmonic for this method or had imaginary modes came out at 0.3 to 4 times the measured value."}, "notes": ["Ac is taken as one isotope, and the defects that radioactive decay leaves in a real crystal, which lower its conductivity, are left out.", "Wavevectors q are in the reciprocal axes of the conventional cell.", "The vibrations are calculated without spin–orbit coupling, which can shift them with such heavy atoms.", "The remaining notes are on the crystal's structure and ground state.", "The gap in r²SCAN is typically 20 to 30% too narrow, by our tests.", "With spin–orbit coupling a gap in r²SCAN is usually too narrow, so it needn't be nearer the real one than the gap without."], "caution": "Some of these results are doubtful; see the notes after them.", "values": {"conductivity_W_per_m_K": null}, "structure": {"cell": {"a": 4.095, "c": 6.315}, "sites": [["Ac", "2d", "1/3", "2/3", 0.2453], ["O", "1a", 0, 0, 0], ["O", "2d", "1/3", "2/3", 0.6445]], "relaxed_in": "r²SCAN", "starting_structure": "a measured one from the Crystallography Open Database"}, "ground_state": {"method": "r²SCAN", "program": "dft", "energy_above_hull_meV_per_atom": 0, "magnetic_order": "none"}, "notes_on_the_results": {"notes": ["The conductivity isn't settled, since at 600 K the calculated widths of its phonons are on average 8.3% of their frequencies, and we trust this perturbation theory only up to 8%. Without four-phonon scattering, whose calculated rates are unsure once they are so high, the mean width would be 5.3%. The fitted force constants give no imaginary phonon.", "The solution itself came to 1.84 W/(m K), as a mean over directions. That and the figures below may be far off, and count as no values. In our tests, crystals that were too anharmonic mostly came out at 0.4 to 0.9 times their measured conductivities, but CuI at 4 times. The force constants were fitted to the forces in 114 randomly displaced supercells, with Born charges found by perturbation theory with r²SCAN.", "By direction, the solution came to 1.89 W/(m K) in the plane of a and b, and 1.73 along c.", "The heat capacity is 2.18 MJ/(m³ K). In displacements as large as classical thermal motion's, the cubic forces are 22% of the harmonic ones. The strongest bonds set that figure, which says little of a loosely held atom. Over all the modes, most of which carry little heat, the phonons' widths are on average 8.3% of their frequencies, and would be 5.3% without four-phonon scattering. Four-phonon collisions make 27% of the scattering of those that carry the heat.", "Half of the heat is carried by phonons below 53 cm⁻¹, and nine tenths below 297, in a spectrum that reaches 518. Half is carried by free paths of over 5.7 nm, in modes that hold 2.1% of the heat capacity. Half is carried by phonons that are faster than 2.3 km/s, and half by those that live longer than 2.6 ps. These medians follow whichever modes still carry the heat, so more scattering can raise them.", "By frequency, in steps of 50 cm⁻¹ from zero, the shares of the heat are 47, 27, 9, 3, 3, 2 and 6%, with 4% above 350. By branch, counted from the lowest at each wavevector, the first 6 carry 19, 28, 21, 5, 8 and 4%, and the other 9 together 15%.", "These are the 8 modes with the largest shares of the heat on this mesh of 2,475 wavevectors, each with its number of equivalent wavevectors, its frequency, speed and lifetime, and their joint share: branch 3 at q = (1/15, 0, 0), ×6, 28 cm⁻¹, 4.6 km/s, 15 ps, 4.3%; branch 1 at q = (0, 1/15, 1/11), ×6, 18 cm⁻¹, 2.6 km/s, 53 ps, 4.0%; branch 2 at q = (0, 1/15, 1/11), ×6, 22 cm⁻¹, 2.7 km/s, 34 ps, 2.8%; branch 3 at q = (1/15, 0, 1/11), ×6, 38 cm⁻¹, 4.7 km/s, 9.1 ps, 2.2%; branch 1 at q = (1/15, 0, 0), ×6, 13 cm⁻¹, 2.5 km/s, 23 ps, 2.0%; branch 2 at q = (1/15, 1/15, 1/11), ×12, 28 cm⁻¹, 2.8 km/s, 13 ps, 1.9%; branch 3 at q = (0, 0, 1/11), ×2, 17 cm⁻¹, 3.6 km/s, 42 ps, 1.9%; branch 2 at q = (1/15, 0, 0), ×6, 15 cm⁻¹, 2.6 km/s, 15 ps, 1.4%. The modes nearest Γ also stand for the longer waves that the mesh misses, so their shares, and those of the lowest frequencies, depend on the mesh. The four-phonon rates are sampled at random, so the lifetime and share of a mode that is scattered mostly that way can be far off.", "It would be 35% higher without four-phonon scattering, the same with one isotope of each element, and the same by relaxation times. Tunnelling between modes gives 17% of it, or 0.31 W/(m K), which is left out of the shares of the heat above. Our own correction for the longest sound waves, which phono3py's mesh samples poorly, gives 8% of the conductivity. In grains of 100 nm, whose walls scatter every phonon, it is 1.59 W/(m K), or 86% as much. That includes 0.31 W/(m K) of tunnelling, which was calculated again with the walls' scattering added to the modes' widths. Of the heat in those grains, tunnelling aside, half is carried below 64 cm⁻¹ and nine tenths below 306, and the lowest three branches carry 62%. With tunnelling, the conductivity within such a grain is 1.65 W/(m K) along a, 1.65 along b and 1.48 along c. Tunnelling isn't calculated again for the mean values without four-phonon scattering and with one isotope of each element, but is held at 0.31 W/(m K).", "By the fitted force constants, the lowest optical mode at Γ is 79 cm⁻¹, moving the atoms mostly perpendicular to c, with 99% of its kinetic energy on Ac; and the lowest mode of the waves that double the cell, at A, is 47 cm⁻¹, moving the atoms mostly perpendicular to c, with 96% of its kinetic energy on Ac. A mode can be low because its atoms are heavy, so these shares needn't show which atom is held most loosely.", "At 600 K its phonons are strongly damped. Heat then also shifts their frequencies, which is left out, and can change the value by a third or more.", "A separate calculation of its harmonic spectrum, by frozen waves, found no imaginary mode at its own wavevectors."]}, "run_times": {"this_property": ["Drawing of randomly displaced supercells: 1 s on 4 vCPUs (AMD EPYC).", "r²SCAN single point, 116 runs: from 15 s (20 atoms, 2×2×2 k-mesh) to 52 s (30 atoms, 12 k-points) on 4 vCPUs, summing to 56 min.", "r²SCAN single point, 2 runs (30 atoms, 18 k-points): 19 to 22 s each on 16 vCPUs (AMD EPYC).", "r²SCAN DFPT permittivity and Born charges with their ground state (5 atoms, 144 k-points, 144-point k-mesh for the field's response in a reduced basis, 600-point k-mesh for the sum of the electric susceptibility): 1.8 min on 4 vCPUs (AMD EPYC).", "phono3py and FourPhonon, phonon Boltzmann transport with three-phonon scattering and randomly sampled four-phonon processes, after a fit of force constants to given forces (5 atoms, 2,475 three-phonon q-points): 2.5 min on 16 vCPUs (AMD EPYC).", "Together these used 4.7 vCPU-hours."]}}